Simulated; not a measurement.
{"formula": "Sc4CoPd2", "space_group": "R-3m", "property": "orbital make-up of the electronic states", "method": {"name": "r²SCAN, with Löwdin's projections of the states", "program": "our DFT code", "known_error": "In our tests on 61 crystals, our DFT code and VASP agreed within 0.05 eV on a centre and 1 point on a share nine times in ten, but another choice of orbitals often changes a share by 10 to 60% of itself, and typically moves a centre by 0.1 eV, or by 0.3 for an early metal's d and 0.7 for a metal's p."}, "notes": ["Our DFT code projects the states on free atoms' orbitals, made orthogonal by Löwdin's method, and our own script averages over energy, so counts and shares are approximate.", "A shell's centre is the mean energy of the middle 80% of its filled states, over all its element's atoms, and its marks are the means around their 10% and 90% points. Its count includes its share of the bonds, so a formally empty shell has one too.", "Energies are from the Fermi level, and states are counted down to −12 eV, or −17 for Sc 3d. A shell may have gaps between its marks, so its centre is a mean and needn't be a level. Weight in a distant band can pull a mark far out, and the centre too.", "Densities of states are of both spins, and are converged to about 5%, except beside narrow peaks and in dips. Those at the Fermi level are averaged over about 0.1 eV, so beside a steep edge they take in its tail.", "The rest of the states lies in shells that aren't named, such as most elements' outer s, or in no orbital, as between the atoms. Most metals' empty p shells aren't projected on, so their neighbours' counts and shares take in part of that weight.", "The d shell of Sc is wide enough to take in part of the neighbours' states, so its weight in the filled states and at the Fermi level can be too high.", "The remaining notes are on the crystal's structure and ground state.", "r²SCAN puts the magnetic metals Cr, Fe and Co too low in energy beside many of their compounds, so one that has been made can seem unstable, most of all where that element is among its competing phases.", "A non-collinear magnetic order, of which none was calculated, may be lower.", "r²SCAN can give a metal moments that are too large, or that the real one lacks, and can choose the wrong order."], "values": {"filled_shells": {"Sc 3d": {"electrons_per_atom": 1.8, "centre_eV": -1.89, "lower_mark_eV": -4.1, "upper_mark_eV": -0.3}, "Co 3d": {"electrons_per_atom": 7.9, "centre_eV": -1.79, "lower_mark_eV": -3.0, "upper_mark_eV": -1.0}, "Pd 4d": {"electrons_per_atom": 9.2, "centre_eV": -3.95, "lower_mark_eV": -4.3, "upper_mark_eV": -3.3}}, "states_at_the_fermi_level_per_eV_per_atom": 0.49, "mean_states_per_eV_per_atom_in_ranges_from_the_fermi_level": {"−1.5 to 0 eV": 0.82, "−0.3 to 0 eV": 0.52, "0 to 0.3 eV": 0.49, "0 to 1.5 eV": 1.04}, "shares_at_the_fermi_level_percent": {"Sc 3d": 54, "Pd 4d": 6, "Co 3d": 5, "the rest": 35}, "states_at_the_fermi_level_per_eV_per_atom_of_its_element": {"Sc 3d": 0.46, "Co 3d": 0.19, "Pd 4d": 0.098}}, "structure": {"cell": {"a": 4.555, "c": 22.385}, "sites": [["Sc", "6c", 0, 0, 0.1235], ["Sc", "6c", 0, 0, 0.3745], ["Co", "3a", 0, 0, 0], ["Pd", "6c", 0, 0, 0.2519]], "relaxed_in": "r²SCAN", "starting_structure": "a guess, made by putting other elements into a known structure and scaling its cell"}, "ground_state": {"method": "r²SCAN", "program": "our DFT code", "energy_above_hull_meV_per_atom": 91, "magnetic_order": "antiferromagnetic"}, "notes_on_the_results": {"notes": ["Within 1.5 eV of the Fermi level the density of states, per eV and atom and averaged over about 0.1 eV, is highest (1.93) at −1.30 eV. It stays above half of that from −1.43 to −1.18 eV. Within 1.5 eV of the Fermi level it is lowest (0.29) at −1.00 eV."]}, "run_times": {"this_property": ["Our DFT code, r²SCAN single point with density of states (14 atoms, 200 k-points, 1,215-point k-mesh for the density of states, spin-polarised): 1.7 min on 16 vCPUs (AMD EPYC)."]}}